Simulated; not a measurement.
{"formula": "Fe2Pt3", "space_group": "Fdd2", "property": "magnetic ground state among collinear orders", "method": {"name": "r²SCAN", "program": "dft", "known_error": "On metals of V to Ni other than oxides and halides in our tests, it told rightly whether a magnet has a net moment or is an antiferromagnet in 82 of 96, made strong magnets' net moments 14% too large on average, and gave moments to 13 of 22 that have no magnetic order. Its competing phases and elements may have used any of our builds. Put on one zero, their energies agreed within 0.13 meV per atom in nine of ten, but about one magnetic run in fifty ended in another state."}, "notes": ["The moments are spins alone, and a site's is that within a sphere whose radius is about 0.4 of its atom's shortest bond.", "A label such as Pt1 counts that element's sites, in the structure's order.", "The values with spin–orbit coupling rest on a further run, with no atom moved and the spins started along c. All the others leave it out.", "Moments that are too large can reverse the polarisation's sign, as they do in iron.", "r²SCAN puts the magnetic metals Cr, Fe and Co too low in energy beside many of their compounds, so one that has been made can seem unstable, most of all where that element is among its competing phases.", "In our tests r²SCAN made most magnetic metals' net moments too large, a few by over half. A weak moment can be several times too large, and even a large one may not be real."], "caution": "Some of these results are doubtful; see the notes after them.", "structure": {"cell": {"a": 9.347, "b": 13.047, "c": 4.744}, "sites": [["Fe", "16b", 0.0283, 0.2012, 0], ["Pt", "8a", 0, 0, 0.0366], ["Pt", "16b", 0.0456, 0.1046, 0.5271]], "relaxed_in": "r²SCAN", "starting_structure": "a calculated one from the Alexandria database"}, "values": {"magnetic_order": "ferromagnetic", "kind_of_order_is_decided_in_this_method": true, "net_moment_μB_per_formula_unit": 7.72, "magnetisation_T": 1.24, "site_moments_μB": {"Fe": 3.36, "Pt1": 0.4, "Pt2": 0.42}, "spin_polarisation_at_fermi_level_percent": -51, "with_spin_orbit": {"sizes_of_spin_moments_μB": {"Fe": 3.35, "Pt": 0.4}, "net_spin_moment_μB_per_formula_unit": 7.67}, "without_it_on_the_same_k_points": {"sizes_of_spin_moments_μB": {"Fe": 3.37, "Pt": 0.41}, "net_spin_moment_μB_per_formula_unit": 7.74}, "list_of_orders": [{"order": "parallel spins", "energy_meV_per_magnetic_atom": 0}, {"order": "spins opposed in all of the Fe–Fe pairs at 2.74 Å, half at 3.29 Å and all at 5.28 Å", "energy_meV_per_magnetic_atom": 70}, {"order": "spins opposed in all of the Fe–Fe pairs at 2.74 Å, half at 3.29 Å and none at 5.28 Å", "energy_meV_per_magnetic_atom": 89}, {"order": "spins opposed in none of the Fe–Fe pairs at 2.74 Å, half at 3.29 Å and all at 5.28 Å", "energy_meV_per_magnetic_atom": 92}]}, "ground_state": {"method": "r²SCAN", "program": "dft", "energy_above_hull_meV_per_atom": 86}, "notes_on_the_results": {"notes": ["By their coarse meshes of k-points, the list's energies can be several meV off.", "The polarisation is averaged over about 0.1 eV, and is negative since it favours the minority spin.", "This is the lowest state found from 12 collinear starts. The list's distances and energies, per Fe, are from rougher runs with fewer k-points, on the structure relaxed from parallel spins. With the two compared states relaxed and with the full k-points, the best other state lies 47 meV per Fe higher. The list leaves out further states, from +105 up.", "The best other state, which lay at +70 meV per Fe in the rougher runs, has relaxed into a structure that differs from the ground state's by a strain of up to 1.4% and shifts of up to 0.14 Å. A start with parallel spins that is relaxed from there reaches no clearly lower form."]}}